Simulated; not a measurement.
{"formula": "Cs4CdSb2", "space_group": "R-3m", "property": "band gap", "method": {"name": "HSE06, without phonons or spin–orbit coupling, but for the values that name the coupling", "program": "dft", "known_error": "In our tests on 150 semiconductors to which it gave 1 to 4 eV, HSE06 missed the measured gap by 0.3 eV on average, and was up to about 1 eV too narrow in ionic ones."}, "notes": ["The change that spin–orbit coupling makes to the gap is from HSE06 made self-consistent with it.", "Coordinates of k are in the reciprocal axes of the conventional cell."], "structure": {"cell": {"a": 6.508, "c": 30.987}, "sites": [["Cs", "6c", 0, 0, 0.2078], ["Cs", "6c", 0, 0, 0.3778], ["Cd", "3a", 0, 0, 0], ["Sb", "6c", 0, 0, 0.0855]], "relaxed_in": "r²SCAN+rVV10", "starting_structure": "a calculated one from the Open Quantum Materials Database"}, "values": {"band_gap_eV": 1.36, "gap_type": "indirect", "valence_top_at": "zone-boundary point k = (0.5, 0, 0.5)", "conduction_bottom_at": "Γ", "least_direct_gap_eV": 1.6, "least_direct_gap_at": "Γ", "band_gap_with_spin_orbit_eV": 1.33, "least_direct_gap_with_spin_orbit_eV": 1.43}, "ground_state": {"method": "r²SCAN+rVV10", "program": "dft", "energy_above_hull_meV_per_atom": 0, "band_gap_eV": 1.03, "band_gap_with_spin_orbit_eV": 1.01, "magnetic_order": "none"}, "run_times": {"this_property": ["HSE06 single point with band energies, 2 runs (7 atoms): 8 s (16 k-points, bands at 1 k-point) and 33 s (49 k-points, bands at 3 k-points) on 16 vCPUs (Intel Xeon).", "HSE06+SOC single point with band energies (7 atoms, 16 k-points, bands at 1 k-point): 1.8 min on 16 vCPUs (Intel Xeon).", "Together these used 39 vCPU-minutes."]}}